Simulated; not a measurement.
{"formula": "SrGaUO5", "space_group": "C2/c", "property": "refractive index and optical absorption", "method": {"name": "r²SCAN+U by independent particles, moved to HSE06's gap, without excitons, local fields, phonons or spin–orbit coupling", "program": "dft", "known_error": "We have no test on magnets, and in our tests on 54 other crystals with direct gaps over 1.2 eV, it missed the refractive index measured below the gap by 3% on average."}, "notes": ["In a magnet one shift for all transitions is crude, and those within an ion's own shell, which colour many such crystals, are missing. With uranium, spin–orbit coupling could lower the edge by anything from almost nothing to about 1.2 eV, and no value from this spectrum is corrected for that. If p, d or f levels of uranium form a band edge, spin–orbit coupling mixes them, which can brighten a weak or forbidden transition, though not one that parity forbids, and can shrink the spread between polarisations. r²SCAN+U misplaces the f levels of uranium, so the transitions from or to them are unreliable.", "Spin–orbit coupling, which is left out, splits a partly filled f shell, and may change the gap and this spectrum markedly.", "The onsets share the error of HSE06's gap. We have no test on such magnets, and in our tests on four magnetic dioxides of actinides HSE06 missed the measured gap by 0.3 eV on average.", "The remaining notes are on the crystal's structure and ground state.", "The ground state's moments on uranium are the spins alone, without the orbital moments that spin–orbit coupling brings. The real moments on uranium, and their order, may be quite different, or they may vanish.", "In our tests on UO₂, CeO₂ and CeF₃, the gap in r²SCAN+U was about 1 to 3 eV too narrow (against the measured gaps in Chen and Kaltsoyannis, J. Phys. Chem. C 126, 11426, 2022; Lukens et al., Chemical Science, 2023; and Itoh et al., Journal of Luminescence, 2009).", "With spin–orbit coupling a gap in r²SCAN+U is usually too narrow, so it needn't be nearer the real one than the gap without.", "r²SCAN+U can choose the wrong magnetic order, or give one to a crystal that really has none."], "structure": {"cell": {"a": 7.099, "b": 9.62, "c": 7.845, "beta": 113.23}, "sites": [["Sr", "4e", 0, 0.3367, 0.25], ["Ga", "4e", 0, 0.6837, 0.25], ["U", "4a", 0, 0, 0], ["O", "4e", 0, 0.0825, 0.25], ["O", "8f", 0.1067, 0.206, 0.6166], ["O", "8f", 0.185, 0.4403, 0.912]], "relaxed_in": "r²SCAN+U (U = 1 eV on uranium)", "starting_structure": "a calculated one from the Alexandria database"}, "values": {"refractive_index_at_long_wavelengths": 1.88, "electronic_permittivity": 3.55, "refractive_index_at_589_nm": 1.92, "refractive_index_at_589_nm_by_polarisation": {"at 29° from a": 1.9, "along b": 1.92, "at 52° from c": 1.93}, "birefringence_at_long_wavelengths": 0.027, "birefringence_at_589_nm": 0.029, "abbe_number": 37, "onset_of_direct_absorption_at_1_per_μm_eV": 5.45, "onset_above_band_gap_eV": 1.51, "onset_of_direct_absorption_at_10_per_μm_eV": 5.66, "direct_absorption_at_589_nm_per_μm": 0, "efficiency_of_an_ideal_solar_cell_0.5_μm_thick_by_direct_absorption_percent": 0.0}, "ground_state": {"method": "r²SCAN+U", "program": "dft", "energy_above_hull_meV_per_atom": 20, "magnetic_order": "antiferromagnetic"}, "notes_on_the_results": {"notes": ["Every transition is moved up by 1.34 eV, which makes the least direct gap 3.94 eV, as in HSE06. That is also its band gap, to within 0.02 eV.", "The transition across r²SCAN+U's least direct gap, at Γ, is forbidden or nearly so: its Kane energy 2|p|²/m is under 0.01 eV. The first transition at that point whose mean Kane energy is 1 eV or more lies 2.41 eV higher.", "Direct absorption that is under 1 per μm, but can still matter in a thick piece, begins at the least direct gap of 3.94 eV.", "Some polarisation reaches 1 per μm at 5.40 eV, and at 5.49 eV all of them do, a spread of 0.09 eV. The first polarisation lies at 19° from a and the last at 53° from c, 80° apart.", "Up to 11 eV, the mean ε₂, smoothed by 0.1 eV, has a peak of 4.0 at 8.4 eV."]}, "run_times": {"this_property": ["HSE06 single point with band energies, 2 runs (16 atoms, 30 k-points, spin-polarised): 4.2 min (bands at 4 k-points) and 4.8 min (bands at 6 k-points) on 16 vCPUs (Intel Xeon).", "PBEsol+U single point, 2 runs (16 atoms, 12 k-points, spin-polarised): 16 to 17 s each on 4 vCPUs (Intel Xeon).", "PBEsol+U search for the lowest filling of the orbitals (16 atoms, 12 k-points, spin-polarised, light settings): 16 s on 4 vCPUs (Intel Xeon).", "r²SCAN+U single point with independent-particle optics, 2 runs (16 atoms, 160 k-points, spin-polarised): 1.9 min (1 k-point for the optics, 61 empty bands) and 23 min (86 empty bands, k·p interpolation between the k-points) on 16 vCPUs (Intel Xeon).", "Together these used 9.2 vCPU-hours."]}}